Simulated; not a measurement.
{"formula": "CaCu3Sn4O12", "space_group": "Im-3", "property": "surface energy and band edges", "of": {"face": "(1 0 0)", "terminations": ["CaCu3O4, with 2 O at 1.31 Å beneath it as cut", "2 O, with 2 O at 0.17 Å and 4 Sn at 0.61 Å beneath it as cut"]}, "method": {"name": "r²SCAN on a slab, with HSE06 for the band edges that are marked so", "program": "dft"}, "notes": ["The cut breaks 6.8 Ca–O (2.70 Å), 6.8 Cu–O (1.97 Å) and 6.8 Sn–O (2.06 Å) bonds per nm², for the two new faces together.", "The slab's two sides differ, so its energy and stress are their means, and any pair of numbers is in the order of the terminations.", "The slab is bare and stoichiometric. A learned potential (PET-OMat) chose its cut and starting positions, from which r²SCAN relaxed it, with its middle held.", "The values leave out spin–orbit coupling.", "The remaining notes are on the crystal's structure and ground state.", "r²SCAN can choose the wrong magnetic order, or give one to a crystal that really has none."], "caution": "Some of these results are doubtful; see the notes after them.", "structure": {"cell": {"a": 7.664}, "sites": [["Ca", "2a", 0, 0, 0], ["Cu", "6b", 0, 0.5, 0.5], ["Sn", "8c", 0.25, 0.25, 0.25], ["O", "24g", 0, 0.1707, 0.3075]], "relaxed_in": "r²SCAN", "starting_structure": "a calculated one from the Materials Project", "slab": {"atoms": 100, "thickness_A": 19.2, "surface_cell": {"a": 7.66, "b": 7.66, "gamma": 90.0}}}, "values": {"mean_surface_energy_J_per_m2": null, "ionisation_energy_eV": null, "electron_affinity_eV": null}, "ground_state": {"method": "r²SCAN", "program": "dft", "energy_above_hull_meV_per_atom": 34, "magnetic_order": "ferromagnetic"}, "notes_on_the_results": {"notes": ["The slab, or the cell that it's set against, may not have kept the crystal's state of spins and orbitals, since the slab has under a quarter of that cell's gap. So its figures are unreliable, and none is given as a value.", "The remaining notes are on the crystal's structure and ground state.", "Without a U, the gap in r²SCAN of a compound with moments on an open d shell can be several times too narrow."], "on_the_method": {"known_error": "None applies, since it gives no value."}}, "run_times": {"this_property": ["The learned potential PET-OMat, first guess at the structure, which DFT may not use (20 atoms): 10 s on 4 vCPUs (AMD EPYC).", "The learned potential PET-OMat, screening and relaxations of candidate slabs, 4 runs: from 97 s (at most 96 atoms, 1 face) to 12 min (at most 200 atoms, 5 faces) on 16 vCPUs, summing to 18 min.", "r²SCAN single point, 17 runs (spin-polarised): from 26 s (40 atoms, 9 k-points, cell with vacuum) to 13 min (80 atoms, 45 k-points, cell with vacuum) on 16 vCPUs (AMD EPYC), summing to 57 min.", "r²SCAN single point, 5 runs (20 atoms, spin-polarised): from 26 s (64 k-points) to 83 s (175 k-points) on 4 vCPUs (AMD EPYC), summing to 4.0 min.", "r²SCAN single point, 3 runs (120 atoms, 45 k-points, spin-polarised, cell with vacuum): 14 to 16 min each on 32 vCPUs (AMD EPYC), summing to 45 min.", "r²SCAN relaxation in a fixed cell, 6 runs (spin-polarised, cell with vacuum): from 64 s (40 atoms, 9 k-points, 8 steps) to 14 min (80 atoms, 24 k-points, 9 steps) on 16 vCPUs (AMD EPYC), summing to 25 min.", "r²SCAN relaxation in a fixed cell (120 atoms, 24 k-points, spin-polarised, cell with vacuum, 14 steps): 19 min on 32 vCPUs (AMD EPYC).", "r²SCAN single point with band energies, 2 runs (spin-polarised, cell with vacuum): 2.3 min (60 atoms, 25 k-points, bands at 13 k-points) and 4.8 min (100 atoms, 16 k-points, bands at 16 k-points) on 16 vCPUs (AMD EPYC).", "r²SCAN single point with band energies (20 atoms, 32 k-points, bands at 1 k-point, spin-polarised): 11 s on 4 vCPUs (AMD EPYC).", "r²SCAN single point with band energies (120 atoms, 45 k-points, bands at 17 k-points, spin-polarised, cell with vacuum): 18 min on 32 vCPUs (AMD EPYC).", "HSE06 single point (20 atoms, 32 k-points, spin-polarised): 65 s on 16 vCPUs (Intel Xeon).", "HSE06 single point, 2 runs (9 k-points, spin-polarised, cell with vacuum): 3.1 min (40 atoms) and 8.1 min (60 atoms) on 16 vCPUs (AMD EPYC).", "HSE06 single point (80 atoms, 8 k-points, spin-polarised, cell with vacuum): 11 min on 32 vCPUs (AMD EPYC).", "Together these used 81 vCPU-hours.", "These runs were for 5 cuts of its faces together."]}}